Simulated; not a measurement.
{"formula": "CuS", "space_group": "Cmcm", "property": "plasma frequency and Fermi velocity", "method": {"name": "r²SCAN", "program": "The DFT code and BoltzTraP2 26.3.1", "known_error": "In our tests on 28 metals, its plasma frequencies missed the measured ones by 13% in the median and were mostly too high, most of all in the magnets Fe and FeSn, at 1.7 and 2.6 times the measured."}, "notes": ["BoltzTraP2 interpolated the bands from 471 irreducible k-points. The sums over the Fermi surface are at 300 K, without spin–orbit coupling. The plasma frequency is Drude's, unscreened. All electrons are taken to have one mean free path λ, which isn't calculated. Correlations that make electrons heavier are left out.", "The remaining notes are on the crystal's structure and ground state.", "A real form can lie above another if it is made at high pressure or temperature. DFT can also misrank two forms, as r²SCAN puts rutile above anatase, and hcp Co above bcc."], "caution": "The crystal's structure or ground state is in some doubt; see the notes after the results.", "values": {"plasma_frequency_eV": 3.41, "rms_fermi_velocity_1e5_m_per_s": 5.17, "resistivity_times_mean_free_path_1e-16_ohm_m2": 22.0, "lowest_plasma_frequency_eV": 1.34, "highest_plasma_frequency_eV": 4.08, "resistivity_times_mean_free_path_along_best_axis_1e-16_ohm_m2": 15.5, "resistivity_times_mean_free_path_along_worst_axis_1e-16_ohm_m2": 134}, "measured": ["Measured on CuS (P63/mmc): plasma energy 4.5 eV (nanostructure, Drude fit).", "Measured on CuS (P63/mmc): plasma energy 4.02 eV (nanostructure, Drude fit)."], "structure": {"cell": {"a": 3.76, "b": 6.549, "c": 16.327}, "sites": [["Cu", "4c", 0, 0.1372, 0.25], ["Cu", "8f", 0, 0.1627, 0.6072], ["S", "4c", 0, 0.8055, 0.25], ["S", "8f", 0, 0.4967, 0.5644]], "relaxed_in": "r²SCAN", "starting_structure": "a measured one from the Crystallography Open Database"}, "ground_state": {"method": "r²SCAN", "program": "dft", "energy_above_hull_meV_per_atom": 8, "magnetic_order": "none"}, "notes_on_the_results": {"notes": ["The plasma frequency is 4.08 eV along a, 4.06 along b and 1.34 along c, with a root mean square of 3.41.", "The resistivity times λ is 15.5 × 10⁻¹⁶ Ω m² along a, 15.6 along b and 134 along c, with a harmonic mean of 22.0.", "The remaining notes are on the crystal's structure and ground state.", "The crystal lies 8 meV per atom above another structure of this formula, one from our own calculations in space group R-3m."]}, "run_times": {"this_property": ["r²SCAN single point with band energies, 5 runs (12 atoms, 216 k-points): from 10 s (bands at 86 k-points) to 21 s (bands at 320 k-points) on 16 vCPUs (AMD EPYC), summing to 82 s.", "BoltzTraP2, band interpolation and Boltzmann transport, 3 runs (12 atoms, 8 bands): from 3 s (86 irreducible k-points) to 4 s (471 irreducible k-points) on 4 vCPUs (AMD EPYC), summing to 11 s.", "Together these used 23 vCPU-minutes."]}}